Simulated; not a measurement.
{"formula": "BaSrMnWO6", "space_group": "F-43m", "property": "electric field gradients and quadrupole couplings", "method": {"name": "r²SCAN+U (U = 1.7 eV on Mn and 3 eV on W)", "program": "dft", "known_error": "In our tests on 74 crystals, none a known magnet or with a U, 83 quadrupole couplings lay typically 10% from the measured ones, but small ones can be far off, and in four salts with nearly degenerate d orbitals Fe's Mössbauer splittings were mostly 1.6 to 3 times too large."}, "notes": ["The gradients are for atoms at rest. Vzz is the tensor's principal value of largest size. A coupling is the size of eQVzz/h, for the isotope's tabulated quadrupole moment Q (Stone, IAEA, INDC(NDS)-0833, 2021).", "Spin–orbit coupling is left out, which can move the gradients at and beside W. In our tests it moved some heavy elements' by next to nothing, and Bi's in Bi₂Se₃ by over half.", "We haven't compared a gradient at W with measurement, so the known error doesn't cover it.", "The gradients are those of the magnetic state, whose order, uneven filling of the orbitals or slight distortion can give a site a gradient or an asymmetry that the structure's symmetry forbids. Where it makes a site's atoms differ, the largest is given. An NQR line leaves out the hyperfine field of that order, which would split it.", "The remaining notes are on the crystal's structure and ground state.", "In our tests on oxides of divalent Mn or Ni, the gap in r²SCAN with a U was mostly too narrow, by up to 1.8 eV.", "r²SCAN+U can choose the wrong magnetic order, or give one to a crystal that really has none."], "structure": {"cell": {"a": 8.142}, "sites": [["Ba", "4a", 0, 0, 0], ["Sr", "4b", 0.5, 0.5, 0.5], ["Mn", "4c", 0.25, 0.25, 0.25], ["W", "4d", 0.75, 0.75, 0.75], ["O", "24g", 0.5141, 0.25, 0.25]], "relaxed_in": "r²SCAN+U (U = 1.7 eV on Mn and 3 eV on W)", "starting_structure": "a calculated one from the Materials Project"}, "values": {"sites": {"Ba": {"Vzz_1e21_V_per_m2": 0.0}, "Sr": {"Vzz_1e21_V_per_m2": 0.0}, "Mn": {"Vzz_1e21_V_per_m2": -0.01, "asymmetry": 0.0, "isotope": "55Mn", "quadrupole_coupling_size_MHz": 0.077, "highest_NQR_line_MHz": 0.023}, "W": {"Vzz_1e21_V_per_m2": -0.04, "asymmetry": 0.0}, "O": {"Vzz_1e21_V_per_m2": 1.66, "asymmetry": 0.52, "Vzz_axis": "along ⟨100⟩ (along its bonds to Mn and W)", "isotope": "17O", "quadrupole_coupling_size_MHz": 1.03, "highest_NQR_line_MHz": 0.295}}}, "ground_state": {"method": "r²SCAN+U", "program": "dft", "energy_above_hull_meV_per_atom": 19, "magnetic_order": "antiferromagnetic"}, "notes_on_the_results": {"notes": ["By Löwdin's projections, O's p orbital along the axis of Vzz holds 1.65 electrons, and the two across it 1.68 each on average. These counts move charge from anions to cations, so they compare only between sites with like neighbours, and to about 0.03 electron. In our tests an imbalance of under 0.2 electron followed the gradient poorly."]}, "run_times": {"this_property": ["r²SCAN+U single point with electric field gradients (20 atoms, 256 k-points, spin-polarised): 31 s on 16 vCPUs (AMD EPYC).", "r²SCAN+U single point (20 atoms, 256 k-points, spin-polarised): 43 s on 16 vCPUs (AMD EPYC).", "Together these used 20 vCPU-minutes."]}}